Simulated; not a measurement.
{"series": "Loss of F from CFZ3 as a radical, in the gas", "what_changes": "the ligand Z, which stays", "about": "These values are gathered from the members' own records, and the series may have further members that aren't given here. A pair of members is compared in the methods that have both. The methods disagree on it if two put it in opposite orders, each by more than any stated margin, and it's otherwise too close to tell if one is within that margin. Signs are counted likewise. A percentage is null where the mean size is within the margin. Agreement between methods doesn't show that they're right.", "quantities": [{"quantity": "the reaction's enthalpy at 298 K, in kJ/mol", "methods_and_checks": ["Single points, in Gaussian bases, on PBE0-D3(BJ) structures, with shared vibrational and spin–orbit terms. CCSD(T) is in a triple-zeta basis, with MP2's correction to quadruple zeta. A member may never have been made. The check that follows covers only the members that are marked as within it. On 36 measured main-group bond enthalpies (nearly all to H, halogens or alkyls, and none of them to Ga or In), ωB97M-V is off by a mean of 10 kJ/mol (3.1%), and passes the marks that were set beforehand."], "members": [{"member": "CH3F (Z = H)", "note": "It's within the check.", "ωB97M-V": 461.4, "PBE0-D3(BJ)": 450.9, "r²SCAN-D4": 441.7, "ωB97M(2)": 459.5, "CCSD(T)": 455.2}, {"member": "CF4 (Z = F)", "note": "It's within the check.", "ωB97M-V": 544.7, "PBE0-D3(BJ)": 525.4, "r²SCAN-D4": 525.0, "ωB97M(2)": 539.4, "CCSD(T)": 540.4}, {"member": "CFCl3 (Z = Cl)", "note": "It's within the check.", "ωB97M-V": 441.9, "PBE0-D3(BJ)": 420.6, "r²SCAN-D4": 423.6, "ωB97M(2)": 438.6, "CCSD(T)": 436.0}], "agreement": {"margin": 4.0, "all methods": {"on_each_member's_sign": {"agree": 3, "disagree": 0}, "on_each_pair's_order": {"agree": 3, "disagree": 0}}, "PBE0-D3(BJ) against ωB97M-V": {"on_each_member's_sign": {"agree": 3, "disagree": 0}, "on_each_pair's_order": {"agree": 3, "disagree": 0}, "mean_difference": -17.0, "mean_absolute_difference_as_percent_of_the_mean_size": 3.5, "mean_absolute_difference_in_changes_between_members_as_percent_of_their_mean_size": 10.5}, "r²SCAN-D4 against ωB97M-V": {"on_each_member's_sign": {"agree": 3, "disagree": 0}, "on_each_pair's_order": {"agree": 3, "disagree": 0}, "mean_difference": -19.2, "mean_absolute_difference_as_percent_of_the_mean_size": 4.0, "mean_absolute_difference_in_changes_between_members_as_percent_of_their_mean_size": 1.4}, "ωB97M(2) against ωB97M-V": {"on_each_member's_sign": {"agree": 3, "disagree": 0}, "on_each_pair's_order": {"agree": 3, "disagree": 0}, "mean_difference": -3.5, "mean_absolute_difference_as_percent_of_the_mean_size": 0.7, "mean_absolute_difference_in_changes_between_members_as_percent_of_their_mean_size": 3.3}, "CCSD(T) against ωB97M-V": {"on_each_member's_sign": {"agree": 3, "disagree": 0}, "on_each_pair's_order": {"agree": 3, "disagree": 0}, "mean_difference": -5.47, "mean_absolute_difference_as_percent_of_the_mean_size": 1.1, "mean_absolute_difference_in_changes_between_members_as_percent_of_their_mean_size": 1.8}}}, {"quantity": "the length of the bond that breaks, in Å", "methods_and_checks": ["Relaxed in PBE0-D3(BJ), in the DFT code. On 33 measured gas-phase bond lengths, PBE0-D3(BJ) is off by a mean of 0.009 Å (0.5%), and passes the marks that were set beforehand."], "members": [{"member": "CH3F (Z = H)", "PBE0-D3(BJ)": 1.378}, {"member": "CF4 (Z = F)", "PBE0-D3(BJ)": 1.318}, {"member": "CFCl3 (Z = Cl)", "PBE0-D3(BJ)": 1.334}]}]}